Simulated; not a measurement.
{"formula": "AuSn4Te5", "space_group": "I4/mmm", "property": "electric field gradients and quadrupole couplings", "method": {"name": "r²SCAN+rVV10", "program": "dft", "known_error": "These runs use's own PAW data, which differ from the ground state's."}, "notes": ["The gradients are for atoms at rest. Vzz is the tensor's principal value of largest size. A coupling is the size of eQVzz/h, for the isotope's tabulated quadrupole moment Q (Stone, IAEA, INDC(NDS)-0833, 2021). A site's number counts its element's sites in the structure's order.", "Spin–orbit coupling is left out, which can move the gradients at and beside Au, Sn and Te. In our tests it moved some heavy elements' by next to nothing, and Bi's in Bi₂Se₃ by over half."], "caution": "Some of these results are doubtful; see the notes after them.", "values": {"sites": {"Au": {"Vzz_1e21_V_per_m2": -4.12, "asymmetry": 0.0, "Vzz_axis": "along c (towards a neighbouring Te)", "isotope": "197Au", "quadrupole_coupling_size_MHz": 54.5, "highest_NQR_line_MHz": 27.3}, "Sn1": {"Vzz_1e21_V_per_m2": -2.25, "asymmetry": 0.0}, "Sn2": {"Vzz_1e21_V_per_m2": -2.82, "asymmetry": 0.0}, "Te1": {"Vzz_1e21_V_per_m2": null}, "Te2": {"Vzz_1e21_V_per_m2": 6.57, "asymmetry": 0.0}, "Te3": {"Vzz_1e21_V_per_m2": 1.49, "asymmetry": 0.0}}}, "structure": {"cell": {"a": 4.384, "c": 30.841}, "sites": [["Au", "2a", 0, 0, 0], ["Sn", "4e", 0, 0, 0.1969], ["Sn", "4e", 0, 0, 0.4021], ["Te", "2b", 0, 0, 0.5], ["Te", "4e", 0, 0, 0.0938], ["Te", "4e", 0, 0, 0.2995]], "relaxed_in": "r²SCAN+rVV10", "starting_structure": "a calculated one from the Alexandria database"}, "ground_state": {"method": "r²SCAN+rVV10", "program": "dft", "energy_above_hull_meV_per_atom": 59, "magnetic_order": "none"}, "notes_on_the_results": {"notes": ["In 10²¹ V/m², Vzz comes out as −2.54 (asymmetry 0.00) at Te1. That isn't given as a value, since it changes much with the k-points.", "At Au, a coarser mesh of k-points changes the gradient by 10%.", "By Löwdin's projections in the DFT code, Au's d orbitals hold 9.74 electrons, and dxy + dx²−y² − (dxz + dyz)/2 − dz² is +0.02, with z along the axis of Vzz. These counts move charge from anions to cations, so they compare only between sites with like neighbours, and to about 0.03 electron. A positive imbalance makes Vzz more positive, but uneven p orbitals, which aren't counted, often outweigh it.", "The gradient at Au is less sure than the known error says. Those of linear gold(I) were 11 to 38% too small, and those of square-planar gold(III) up to 1.9 mm/s off, most of all where the measured one is near zero.", "At Sn1, Sn2, Te2 and Te3, a coarser mesh of k-points may change the gradient by up to a quarter, or by 0.04 × 10²¹ V/m² where it is small."]}, "run_times": {"this_property": ["r²SCAN+rVV10 single point with electric field gradients (10 atoms, 1,600 k-points): 2.5 min on 4 vCPUs (Intel Xeon).", "r²SCAN+rVV10 single point with electric field gradients on a coarser k-mesh as a check (10 atoms, 675 k-points): 68 s on 4 vCPUs (Intel Xeon).", "r²SCAN+rVV10 single point (10 atoms, 288 k-points): 68 s on 4 vCPUs (Intel Xeon).", "Together these used 19 vCPU-minutes."]}}